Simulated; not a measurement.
{"formula": "CaRh2Al", "space_group": "P4/mmm", "property": "electric field gradients and quadrupole couplings", "method": {"name": "r²SCAN", "program": "dft", "known_error": "In our tests on 74 crystals, 83 quadrupole couplings of various elements lay typically 10% from the measured ones, and within 25% four times in five, though small ones can be far off."}, "notes": ["The gradients are for atoms at rest. Vzz is the tensor's principal value of largest size. A coupling is the size of eQVzz/h, for the isotope's tabulated quadrupole moment Q (Stone, IAEA, INDC(NDS)-0833, 2021)."], "caution": "Some of these results are doubtful; see the notes after them.", "values": {"sites": {"Ca": {"Vzz_1e21_V_per_m2": -2.14, "asymmetry": 0.0, "isotope": "43Ca", "quadrupole_coupling_size_MHz": 2.11, "highest_NQR_line_MHz": 0.452}, "Rh": {"Vzz_1e21_V_per_m2": 3.38, "asymmetry": 0.0}, "Al": {"Vzz_1e21_V_per_m2": -0.72, "asymmetry": 0.0, "Vzz_axis": "along c", "isotope": "27Al", "quadrupole_coupling_size_MHz": 2.55, "highest_NQR_line_MHz": 0.766}}}, "structure": {"cell": {"a": 3.109, "c": 6.69}, "sites": [["Ca", "1a", 0, 0, 0], ["Rh", "2h", 0.5, 0.5, 0.2927], ["Al", "1b", 0, 0, 0.5]], "relaxed_in": "r²SCAN", "starting_structure": "a calculated one from the Alexandria database"}, "ground_state": {"method": "r²SCAN", "program": "dft", "energy_above_hull_meV_per_atom": 99, "magnetic_order": "none"}, "notes_on_the_results": {"notes": ["By Löwdin's projections, Al's p orbital along the axis of Vzz holds 0.77 electrons, and the two across it 0.68 each on average. These counts move charge from anions to cations, so they compare only between sites with like neighbours, and to about 0.03 electron. In our tests an imbalance of under 0.2 electron followed the gradient poorly.", "At Ca and Rh, a coarser mesh of k-points may change the gradient by up to a quarter, or by 0.04 × 10²¹ V/m² where it is small."]}, "run_times": {"this_property": ["r²SCAN single point with electric field gradients (4 atoms, 15,552 k-points): 17 s on 16 vCPUs (AMD EPYC).", "r²SCAN single point with electric field gradients (4 atoms, 6,084 k-points): 17 s on 4 vCPUs (AMD EPYC).", "r²SCAN single point (4 atoms, 3,150 k-points): 18 s on 4 vCPUs (AMD EPYC).", "Together these used 6.9 vCPU-minutes."]}}